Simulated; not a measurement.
{"formula": "Sc2PtGe2", "space_group": "P4/mbm", "property": "orbital make-up of the electronic states", "method": {"name": "r²SCAN, with Löwdin's projections of the states", "program": "our DFT code", "known_error": "In our tests on 61 crystals, our DFT code and VASP agreed within 0.05 eV on a centre and 1 point on a share nine times in ten, but another choice of orbitals often changes a share by 10 to 60% of itself, and typically moves a centre by 0.1 eV, or by 0.3 for an early metal's d and 0.7 for a metal's p."}, "notes": ["Our DFT code projects the states on free atoms' orbitals, made orthogonal by Löwdin's method, and our own script averages over energy, so counts and shares are approximate.", "A shell's centre is the mean energy of the middle 80% of its filled states, over all its element's atoms, and its marks are the means around their 10% and 90% points. Its count includes its share of the bonds, so a formally empty shell has one too.", "Energies are from the Fermi level, and states are counted down to −12 eV, or −17 for Sc 3d, Ge 4s and Ge 4p. A shell may have gaps between its marks, so its centre is a mean and needn't be a level. Weight in a distant band can pull a mark far out, and the centre too.", "Densities of states are of both spins, and are converged to about 5%, except beside narrow peaks and in dips. Those at the Fermi level are averaged over about 0.1 eV, so beside a steep edge they take in its tail.", "The rest of the states lies in shells that aren't named, such as most elements' outer s, or in no orbital, as between the atoms. Most metals' empty p shells aren't projected on, so their neighbours' counts and shares take in part of that weight.", "The d shell of Sc is wide enough to take in part of the neighbours' states, so its weight in the filled states and at the Fermi level can be too high.", "These states are calculated without spin–orbit coupling, which would split Pt 5d."], "values": {"filled_shells": {"Sc 3d": {"electrons_per_atom": 1.9, "centre_eV": -2.09, "lower_mark_eV": -6.6, "upper_mark_eV": -0.3}, "Pt 5d": {"electrons_per_atom": 8.9, "centre_eV": -4.11, "lower_mark_eV": -5.9, "upper_mark_eV": -2.4}, "Ge 4s": {"electrons_per_atom": 1.4, "centre_eV": -9.65, "lower_mark_eV": -11.6, "upper_mark_eV": -4.9}, "Ge 4p": {"electrons_per_atom": 3.1, "centre_eV": -3.79, "lower_mark_eV": -7.1, "upper_mark_eV": -1.5}}, "states_at_the_fermi_level_per_eV_per_atom": 0.4, "mean_states_per_eV_per_atom_in_ranges_from_the_fermi_level": {"−1.5 to 0 eV": 0.41, "−0.3 to 0 eV": 0.45, "0 to 0.3 eV": 0.49, "0 to 1.5 eV": 0.47}, "shares_at_the_fermi_level_percent": {"Sc 3d": 64, "Pt 5d": 11, "Ge 4p": 11, "Ge 4s": 3, "the rest": 11}, "states_at_the_fermi_level_per_eV_per_atom_of_its_element": {"Sc 3d": 0.64, "Pt 5d": 0.23, "Ge 4s": 0.026, "Ge 4p": 0.11}}, "structure": {"cell": {"a": 6.485, "c": 4.202}, "sites": [["Sc", "4g", 0.1702, 0.6702, 0], ["Pt", "2b", 0, 0, 0.5], ["Ge", "4h", 0.3625, 0.8625, 0.5]], "relaxed_in": "r²SCAN", "starting_structure": "a calculated one from the Alexandria database"}, "ground_state": {"method": "r²SCAN", "program": "our DFT code", "energy_above_hull_meV_per_atom": 32, "magnetic_order": "none"}, "notes_on_the_results": {"notes": ["Within 1.5 eV of the Fermi level the density of states, per eV and atom and averaged over about 0.1 eV, is highest (0.89) at the upper end of that range. Within 1.5 eV of the Fermi level it is lowest (0.20) at +0.80 eV."]}, "run_times": {"this_property": ["Our DFT code, r²SCAN single point with density of states (10 atoms, 324 k-points, 1,600-point k-mesh for the density of states): 19 s on 16 vCPUs (AMD EPYC)."]}}